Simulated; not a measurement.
{"formula": "SrMg2AuZn", "space_group": "I4mm", "property": "plasma frequency and Fermi velocity", "method": {"name": "r²SCAN", "program": "The DFT code and BoltzTraP2 26.3.1", "known_error": "In our tests on 28 metals, its plasma frequencies missed the measured ones by 13% in the median and were mostly too high, most of all in the magnets Fe and FeSn, at 1.7 and 2.6 times the measured."}, "notes": ["BoltzTraP2 interpolated the bands from 161 irreducible k-points. The sums over the Fermi surface are at 300 K, without spin–orbit coupling. The plasma frequency is Drude's, unscreened. All electrons are taken to have one mean free path λ, which isn't calculated. Correlations that make electrons heavier are left out."], "values": {"plasma_frequency_eV": 5.9, "rms_fermi_velocity_1e5_m_per_s": 7.53, "resistivity_times_mean_free_path_1e-16_ohm_m2": 11.6, "lowest_plasma_frequency_eV": 5.85, "highest_plasma_frequency_eV": 5.93, "resistivity_times_mean_free_path_along_best_axis_1e-16_ohm_m2": 10.9, "resistivity_times_mean_free_path_along_worst_axis_1e-16_ohm_m2": 13.5}, "structure": {"cell": {"a": 4.428, "c": 12.131}, "sites": [["Sr", "2a", 0, 0, 0], ["Mg", "4b", 0, 0.5, 0.2462], ["Au", "2a", 0, 0, 0.6087], ["Zn", "2a", 0, 0, 0.3935]], "relaxed_in": "r²SCAN", "starting_structure": "a calculated one from the Open Quantum Materials Database"}, "ground_state": {"method": "r²SCAN", "program": "dft", "energy_above_hull_meV_per_atom": 25, "magnetic_order": "none"}, "notes_on_the_results": {"notes": ["The plasma frequency is 5.93 eV in the ab plane and 5.85 along c, with a root mean square of 5.90. On their own k-mesh, these sums have 0.56 states per eV and atom at the Fermi level.", "The resistivity times λ is 10.9 × 10⁻¹⁶ Ω m² in the ab plane and 13.5 along c, with a harmonic mean of 11.6."]}, "run_times": {"this_property": ["r²SCAN single point with band energies, 3 runs (5 atoms, 400 k-points): from 16 s (bands at 87 k-points) to 25 s (bands at 161 k-points) on 4 vCPUs (AMD EPYC), summing to 65 s.", "BoltzTraP2, band interpolation and Boltzmann transport, 2 runs (5 atoms, 5 bands): 11 s (161 irreducible k-points) and 12 s (87 irreducible k-points) on 4 vCPUs (Intel Xeon).", "Together these used 5.9 vCPU-minutes."]}}